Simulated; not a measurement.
{"formula": "Sb3TeS6", "space_group": "P2_1/m", "property": "vacancy", "of": {"defect": "S vacancy", "charge": 0}, "method": {"name": "r²SCAN+rVV10 supercell, relaxed in a fixed cell", "program": "dft", "known_error": "In 25 pure metals the vacancy's energy was 0.3 eV from the measured one on average and up to 1.1 eV off; no alloy or metallic compound was checked, and of magnetic compounds only two oxides, whose O vacancies were 0.3 and 0.9 eV too high."}, "notes": ["An element's sites are numbered in the order in which the structure lists them.", "The values leave out spin–orbit coupling."], "structure": {"cell": {"a": 12.329, "b": 4.098, "c": 11.532, "beta": 114.3}, "sites": [["Sb", "2e", 0.0634, 0.25, 0.3544], ["Sb", "2e", 0.4018, 0.25, 0.8579], ["Sb", "2e", 0.6397, 0.25, 0.5379], ["Te", "2e", 0.8431, 0.25, 0.016], ["S", "2e", 0.0443, 0.25, 0.8927], ["S", "2e", 0.2386, 0.25, 0.2982], ["S", "2e", 0.4353, 0.25, 0.0828], ["S", "2e", 0.4885, 0.25, 0.6277], ["S", "2e", 0.762, 0.25, 0.1745], ["S", "2e", 0.8737, 0.25, 0.4983]], "relaxed_in": "r²SCAN+rVV10", "starting_structure": "a calculated one from the Alexandria database"}, "values": {"formation_energy_with_its_atom_put_in_its_element_eV": null, "element_as": null, "change_of_net_moment_muB": null}, "ground_state": {"method": "r²SCAN+rVV10", "program": "dft", "energy_above_hull_meV_per_atom": 102, "magnetic_order": "none"}, "notes_on_the_results": {"notes": ["Its energy isn't settled. Of the 40 atoms over 5.0 Å away, it moves 6 by more than the 0.5 Å that is allowed. The largest such move is S's 0.69 Å, so the supercell may be too small for it, or the crystal unstable. The crystal itself has a lower form, into which the defect lets it relax. With the atom put back, the supercell of 60 atoms relaxes to 15 meV per atom under the crystal, or 0.90 eV in all. There S has moved furthest, by 0.75 Å, and to within 0.1 Å the space group is Pm. It seems to shift the Fermi level of so small a supercell, which can make its energy far too high. In a supercell of 60 atoms that repeats every 11.5 Å, the calculation gave 0.00 eV for the vacancy on S5, against orthorhombic S₈ (space group Fddd). The vacancy is set against the supercell relaxed without it, which lies 0.90 eV under the undistorted crystal. A lone vacancy's energy in this crystal may be very different, so nothing here counts as a value. A learned potential (PET-OMat) finds the crystal itself ready to distort, as DFT does, so DFT started from the undistorted crystal. Other minima weren't looked for, and one may be lower."]}, "run_times": {"this_property": ["The learned potential PET-OMat, relaxations of a supercell with a vacancy (59 atoms, 6 defect positions): 96 s on 16 vCPUs (AMD EPYC).", "r²SCAN+rVV10 relaxation in a fixed cell, 7 runs (16 k-points): from 1.7 min (59 atoms, 13 steps) to 4.6 min (60 atoms, 10 steps) on 16 vCPUs, summing to 21 min.", "r²SCAN+rVV10 single point, 5 runs: from 9 s (20 atoms, 48 k-points) to 2.9 min (59 atoms, 90 k-points) on 16 vCPUs, summing to 7.8 min.", "Together these used 8.1 vCPU-hours.", "Its runs, timed or not, include those on the perfect crystal, but not any shared ones behind its element's energy."]}}